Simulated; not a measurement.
{"formula": "HoRu2SiC", "space_group": "Cmcm", "property": "surface energy and work function", "of": {"face": "(0 0 1)", "terminations": ["Ru, with C at 0.40 Å beneath it as cut", "HoSi, with Ru at 1.37 Å beneath it as cut"]}, "method": {"name": "r²SCAN on a slab", "program": "our DFT code", "known_error": "In our r²SCAN tests, work functions were 0.2 eV too low on average and up to 0.7 (37 faces of 16 crystals), and five elements' mean surface energies within 21% of measurement; compounds' are untested."}, "notes": ["The surface stress is rough: in our test on one face of a metal, it went from 0.8 to 1.9 N/m with the mesh and the thickness.", "The cut breaks 24.0 Ho–Ru (3.15 to 3.47 Å), 14.4 Ru–Si (2.45 to 2.47 Å), 9.6 Ho–C (2.64 Å), 4.8 Ho–Ho (3.70 Å) and 4.8 Ru–Ru (2.75 Å) bonds per nm², for the two new faces together.", "The slab's two sides differ, so its energy and stress are their means, and any pair of numbers is in the order of the terminations.", "The slab is bare and stoichiometric. A learned potential (PET-OMat) chose its cut and starting positions, from which r²SCAN relaxed it, with its middle held. A reconstruction may have been missed, and no other thickness was tried.", "The remaining notes are on the crystal's structure and ground state.", "Ho is calculated as trivalent, with its 4f electrons held in the core, so their moment and levels are left out. Its PAW file is pslibrary's, regenerated with an added f projector that was set by agreement with VASP."], "values": {"mean_surface_energy_J_per_m2": 2.24, "work_function_eV": [4.57, 3.36], "mean_tensile_surface_stress_averaged_over_directions_N_per_m": 1.4, "outer_atoms_move_out_from_slab_middle_A": [{"Ru": -0.21}, {"Ho": -0.26, "Si": -0.1}]}, "structure": {"cell": {"a": 3.772, "b": 11.056, "c": 7.097}, "sites": [["Ho", "4c", 0, 0.4524, 0.25], ["Ru", "8f", 0, 0.1637, 0.0565], ["Si", "4c", 0, 0.7309, 0.25], ["C", "4a", 0, 0, 0]], "relaxed_in": "r²SCAN", "starting_structure": "a calculated one from the Materials Project", "slab": {"atoms": 20, "thickness_A": 14.2, "surface_cell": {"a": 3.77, "b": 5.84, "gamma": 71.2}}}, "ground_state": {"method": "r²SCAN", "program": "our DFT code", "energy_above_hull_meV_per_atom": 0, "magnetic_order_without_4f_moments": "none"}, "notes_on_the_results": {"notes": ["Another cut of this face gives 2.28 J/m²."]}, "run_times": {"this_property": ["The learned potential PET-OMat, first guess at the structure, which DFT may not use (10 atoms): 10 s on 4 vCPUs (AMD EPYC).", "The learned potential PET-OMat, screening and relaxations of candidate slabs, 3 runs (at most 112 atoms): from 56 s (1 face) to 6.1 min (15 faces) on 16 vCPUs (AMD EPYC), summing to 8.0 min.", "Our DFT code, r²SCAN relaxation in a fixed cell, 4 runs (cell with vacuum): from 43 s (20 atoms, 100 k-points, 5 steps) to 74 s (60 atoms, 24 k-points, 5 steps) on 16 vCPUs (AMD EPYC), summing to 4.0 min.", "Our DFT code, r²SCAN single point, 8 runs: from 23 s (10 atoms, 2,250 k-points) to 1.8 min (40 atoms, 80 k-points, cell with vacuum) on 16 vCPUs (AMD EPYC), summing to 7.5 min.", "Together these used 5.2 vCPU-hours.", "These runs were for 4 cuts of its faces together."]}}